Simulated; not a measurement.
{"formula": "Bi5Rh2O12", "space_group": "C2/m", "property": "Bader charges", "method": {"name": "r²SCAN, with Bader's analysis of the density", "program": "our DFT code", "known_error": "In our tests on over 100 crystals, our DFT code's and VASP's mean charges of an element differed by 0.01 e in the median, and by about 0.3 e at most, in perchlorates, where our DFT code's match a calculation with all the electrons."}, "notes": ["Sites are numbered by element in the order of the structure's list, and are given only where an element's atoms differ by 0.05 e or more.", "A Bader charge is not an oxidation state: in a salt it's usually smaller, and in an alloy it also counts how the atoms share the space.", "Our own script averages the atoms' charges, and gives any maximum of the density on a bond between two like atoms of a non-metal or metalloid to those atoms.", "Electrons between the atoms, as in an electride, count as an atom's unless the density has a maximum there.", "The values leave out spin–orbit coupling."], "structure": {"cell": {"a": 12.602, "b": 6.037, "c": 7.364, "beta": 106.76}, "sites": [["Bi", "2a", 0, 0, 0], ["Bi", "4i", 0.3043, 0, 0.6601], ["Bi", "4i", 0.3067, 0, 0.1446], ["Rh", "4h", 0, 0.2466, 0.5], ["O", "4i", 0.001, 0, 0.3239], ["O", "4i", 0.4975, 0, 0.6801], ["O", "8j", 0.1548, 0.25, 0.0807], ["O", "8j", 0.1627, 0.2624, 0.582]], "relaxed_in": "r²SCAN", "starting_structure": "a calculated one from the Alexandria database"}, "values": {"mean_charges_e": {"Bi": 2.04, "Rh": 1.59, "O": -1.11}, "charges_of_unlike_sites_e": {"Bi1": 2.0, "Bi2": 2.08, "Bi3": 2.02, "O1": -0.98, "O2": -1.02, "O3": -1.24, "O4": -1.1}, "mean_basin_volumes_Å3": {"Bi": 17.3, "Rh": 10.9, "O": 13.3}}, "ground_state": {"method": "r²SCAN", "program": "our DFT code", "energy_above_hull_meV_per_atom": 36, "magnetic_order": "none"}, "run_times": {"this_property": ["Our DFT code, r²SCAN single point with Bader charges (19 atoms, 360 k-points): 20 s on 16 vCPUs (AMD EPYC)."]}}